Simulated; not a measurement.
{"property": "migration barrier of a dopant or an impurity", "host": "MgO", "host_structure": "rock-salt", "guest": "N", "defect": "interstitial N", "charge": -1, "unpaired_electrons": 0, "choice_of_charge": "A rough first look in r²SCAN tried the charges +3, +1, −1 and −3. This one was taken as the lowest of those over part of the gap. It needn't be the stable one at a given Fermi level.", "definition": "The highest point of the lowest path that was found on which the guest can travel without end in at least one direction, counted from the defect's lowest form (a form is a relaxed local minimum), at a fixed charge and spin. As for diffusion in equilibrium, the path needn't pass through that form, though a guest that starts there has to get out of it first. The guest may take a host atom's site while that atom stays beside it (within 3.3 Å for the lowest form, unless the path has a lower one, and about 4.7 Å on the way, or 0.3 Å more in the larger cell). It leaves out the energy to form the defect, and any trapping at others.", "method": "Plane-wave PAW DFT in our DFT code, on the host's r²SCAN lattice, with the supercell fixed and all atoms free. Forms were relaxed from many starts and joined by climbing-image elastic bands, in r²SCAN at 420 eV, in 128 sites with one mean-value k-point. The search then went on from its low forms and hops in 250 sites with the Γ point. In all it took 152 relaxations and 124 bands in r²SCAN. r²SCAN's barrier is from single points on the deciding structures, at 520 eV with one mean-value k-point. HSE06's adds to each of those the change from r²SCAN to HSE06 in the 128-site cell, where both relaxed the forms and the bands. HSE06 had no search of its own. The barrier has no spin polarisation. Single points at 420 eV, with the searches' k-points, then tested the lowest form and the highest saddle against r²SCAN's triplet and, if that lay under 2.5 eV above, against a start with opposite spins. Warnings about magnetism can come from those. A charged cell has a uniform background, and no correction, which would nearly cancel in a barrier. There is no zero-point, thermal, spin–orbit or added dispersion term.", "known_errors": "Against measured barriers of interstitials, r²SCAN missed 13 in covalent semiconductors, mostly silicon, by 0.11 eV on average (at worst 0.75 too low); 5 of H, Li and He in TiO₂, SnO₂ and In₂O₃ by 0.42 eV on average (at worst 1.15 too low); and 10 loosely measured ones, most in nitrides, by 0.43 eV on average (at worst 1.15 too low). HSE06 did about as well. None was of a halogen or in HfO₂, ZrO₂ or Al₂O₃, and a measured barrier can include trapping or be along a harder direction. The search can miss a lower form or path. A second one, with other random starts and twice the effort, moved 3 of 97 barriers by over 0.1 eV. VASP, on the same structures, came within 0.02 eV of 18 r²SCAN barriers of closed-shell defects in hosts with a gap, on average, and 0.11 at worst.", "migration_barrier_eV": {"r2SCAN": 1.26, "HSE06": 1.42}, "r2SCAN_barrier_is_for_travel": "in all three dimensions", "directions": {"about": "These are r²SCAN's as relaxed, and those by extent count from form A. Directions and planes are in the conventional cell, and stand for their equivalents, which together may span more dimensions than one path does. All but the lowest had a lighter search, and so are upper bounds.", "r2SCAN_barriers_by_extent_of_travel_eV": {"in all three dimensions": 1.27}}, "path": {"about": "Structures and energies here are r²SCAN's as relaxed, before the final single points, and energies count from form A. A letter stands for all of a form's copies by symmetry, and a hop may be taken either way. Up to five of the lowest forms are listed, with those on the path. Other atoms than those named may lie well off their sites.", "forms": {"A": {"r2SCAN_energy_eV": 0.0, "is": "N 0.6 Å from a site of O, with a displaced O atom 1.5 Å from it. Nearest to the guest are 1 O at 1.46 Å and 4 Mg at 1.91 to 2.06 Å."}, "B": {"r2SCAN_energy_eV": 0.08, "is": "N 0.5 Å from a site of O, with a displaced O atom 1.5 Å from it. Nearest to the guest are 1 O at 1.46 Å and 3 Mg at 1.93 to 1.94 Å."}, "C": {"r2SCAN_energy_eV": 0.81, "is": "N on a site of O, with a displaced O atom 3.1 Å from it. Nearest to the guest are 6 Mg at 2.06 Å."}}, "hops": [{"hop": 1, "between": ["A", "A"], "largest_moves": "N by 2.2 Å", "r2SCAN_energies_along_it_eV": [0.0, 0.38, 1.27, 0.58, 0.05, 0.05, 0.07, 0.0], "is_the_highest": true}], "a_sequence_of_hops_that_repeats": [1], "at_the_highest_saddle": "Nearest to the guest are 2 Mg at 1.85 Å and 2 O at 1.90 Å."}, "r2SCAN_as_relaxed_by_sites_in_the_supercell_eV": {"128": 1.25, "250": 1.27, "128, for the larger cell's form and saddle": 1.23}, "structures": {"about": "The cells are the host's r²SCAN ones. The atoms are those within 4.5 Å of the guest, in Å from it, as r²SCAN relaxed them. The saddle needn't lie beside the lowest form.", "space_group": "Fm-3m (225)", "conventional_cell_ang": [[4.204, 0.0, 0.0], [0.0, 4.204, 0.0], [0.0, 0.0, 4.204]], "supercell_ang": [[0.0, 10.511, 10.511], [10.511, 0.0, 10.511], [10.511, 10.511, 0.0]], "lowest_form": ["N 0.00 0.00 0.00", "O -0.03 1.03 -1.04", "Mg -0.01 0.40 1.86", "Mg -0.01 -1.87 -0.41", "Mg 1.97 0.38 -0.39", "Mg -1.98 0.39 -0.39", "O -0.01 -1.80 1.80", "Mg -0.01 2.72 -0.33", "Mg -0.01 0.33 -2.73", "O 2.15 0.41 1.79", "O 2.15 -1.79 -0.42", "O -2.17 0.41 1.79", "O -2.16 -1.79 -0.42", "O -0.01 2.55 1.74", "O -0.01 -1.74 -2.55", "Mg 2.07 -1.70 1.69", "Mg -2.08 -1.69 1.69", "O 2.11 2.56 -0.37", "O 2.11 0.37 -2.56", "O -2.13 2.56 -0.37", "O -2.13 0.37 -2.57", "Mg 2.10 2.49 1.71", "Mg 2.09 -1.72 -2.50", "Mg -2.12 2.50 1.71", "Mg -2.12 -1.72 -2.50", "O -0.01 2.68 -2.68", "O -0.01 0.40 3.86", "O -0.01 -3.86 -0.41", "Mg 2.02 2.49 -2.50", "Mg -2.05 2.49 -2.50", "Mg -0.01 -1.73 3.83", "Mg -0.01 -3.83 1.72", "O 4.17 0.40 -0.40", "O -4.19 0.40 -0.40", "Mg 2.12 0.40 3.83", "Mg 2.12 -3.83 -0.40", "Mg -2.14 0.40 3.83", "Mg -2.14 -3.83 -0.40"], "highest_saddle": ["N 0.00 0.00 0.00", "Mg 0.00 -1.31 1.31", "Mg 0.00 1.31 -1.31", "O 0.00 1.35 1.35", "O 0.00 -1.35 -1.35", "Mg -1.95 0.99 0.99", "Mg 1.95 0.99 0.99", "Mg 1.95 -0.99 -0.99", "Mg -1.95 -0.99 -0.99", "O -2.17 -1.14 1.14", "O -2.17 1.14 -1.14", "O 2.17 -1.14 1.14", "O 2.17 1.14 -1.14", "Mg 0.00 3.25 1.07", "Mg 0.00 1.07 3.25", "Mg 0.00 -3.25 -1.07", "Mg 0.00 -1.07 -3.25", "O 0.00 3.25 -1.09", "O 0.00 -1.09 3.25", "O 0.00 1.09 -3.25", "O 0.00 -3.25 1.09", "O -2.11 3.19 1.04", "O 2.11 1.04 3.19", "O -2.11 1.04 3.19", "O 2.11 3.19 1.04", "O -2.11 -3.19 -1.04", "O -2.11 -1.04 -3.19", "O 2.11 -1.04 -3.19", "O 2.11 -3.19 -1.04", "Mg 2.13 -1.06 3.19", "Mg 2.13 3.19 -1.06", "Mg 2.13 -3.19 1.06", "Mg 2.13 1.06 -3.19", "Mg -2.13 -1.06 3.19", "Mg -2.13 3.19 -1.06", "Mg -2.13 1.06 -3.19", "Mg -2.13 -3.19 1.06", "O -4.18 -1.05 -1.05", "O -4.18 1.05 1.05", "O 4.18 1.05 1.05", "O 4.18 -1.05 -1.05", "Mg -4.19 -1.05 1.05", "Mg -4.19 1.05 -1.05", "Mg 4.19 -1.05 1.05", "Mg 4.19 1.05 -1.05"]}, "warnings_in_any_run_including_those_set_aside": {"cutoff_below_recommended": "The cutoff of 420 eV is below the recommended 500 eV.", "neb_end_point": "The last end point is at least 0.015 eV higher than another geometry on the same side of the energy maximum, so the barrier from this end point is underestimated.", "barrier_in_doubt": "The path is highest at an end point, so it has no barrier, to the accuracy of force_tolerance."}, "run_times": ["a first look at one charge, with several r²SCAN relaxations side by side, in our DFT code (129 atoms): 346 s on 16 vCPUs (AMD EPYC).", "a stretch of the search, which is many r²SCAN relaxations and elastic bands, in our DFT code, 4 runs (129 to 251 atoms): 2,191 to 7,266 s each on 16 vCPUs (AMD EPYC).", "r²SCAN single point, in our DFT code, 2 runs (129 atoms): 25 to 29 s each on 16 vCPUs (AMD EPYC).", "r²SCAN single point, at the higher cutoff and on the finer mesh, in our DFT code, 3 runs (251 atoms): 64 to 70 s each on 16 vCPUs (AMD EPYC).", "relaxations in r²SCAN and then in HSE06, in our DFT code, 2 runs (129 atoms): 103 to 107 s each on 16 vCPUs (AMD EPYC).", "elastic bands in r²SCAN and then in HSE06, with their ends' relaxations, in our DFT code (129 atoms): 542 s on 16 vCPUs (AMD EPYC).", "HSE06 single point, in our DFT code (129 atoms): 98 s on 16 vCPUs (AMD EPYC).", "r²SCAN single points that test a closed shell against spin-polarised states, in our DFT code, 3 runs (129 to 251 atoms): 70 to 145 s each on 16 vCPUs (AMD EPYC)."]}